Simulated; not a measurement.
{"formula": "C20H14N4", "space_group": "P-1", "property": "spin–orbit splittings at the band edges", "method": {"name": "r²SCAN with spin–orbit coupling", "program": "dft", "known_error": "In our tests on 11 semiconductors with no atom heavier than tellurium, r²SCAN's split-off energies were typically 5% under the measured ones (in Carrier and Wei, arXiv:cond-mat/0403409), while its gaps are usually too narrow, and its spin splittings have had only one test against measurement (Sakano et al., arXiv:1205.3005)."}, "notes": ["The bands, and so the gap, were made self-consistent with spin–orbit coupling, with no atom moved.", "The crystal has an inversion, which with time reversal keeps every level twofold, so no band's spins are split.", "Coordinates of k are in the reciprocal axes of the conventional cell.", "The remaining notes are on the crystal's structure and ground state.", "In a crystal of molecules, the gap in r²SCAN+rVV10 was typically 35 to 45% narrower than by G₀W₀ in our tests."], "structure": {"cell": {"a": 5.64, "b": 7.892, "c": 8.601, "alpha": 94.76, "beta": 106.38, "gamma": 96.07}, "sites": [["C", "2i", 0.0194, 0.2554, 0.3877], ["C", "2i", 0.0472, 0.8722, 0.8897], ["C", "2i", 0.0906, 0.7468, 0.7759], ["C", "2i", 0.113, 0.0024, 0.1704], ["C", "2i", 0.1543, 0.8775, 0.0585], ["C", "2i", 0.18, 0.134, 0.4466], ["C", "2i", 0.225, 0.0108, 0.3413], ["C", "2i", 0.2416, 0.6207, 0.2036], ["C", "2i", 0.4455, 0.5353, 0.2444], ["C", "2i", 0.4574, 0.2625, 0.8871], ["H", "2i", 0.0146, 0.6491, 0.5257], ["H", "2i", 0.0587, 0.6036, 0.2213], ["H", "2i", 0.208, 0.6508, 0.8209], ["H", "2i", 0.263, 0.138, 0.5769], ["H", "2i", 0.343, 0.9158, 0.3877], ["H", "2i", 0.3641, 0.176, 0.9487], ["H", "2i", 0.4671, 0.4244, 0.3103], ["N", "2i", 0.3061, 0.7507, 0.1195], ["N", "2i", 0.3679, 0.3907, 0.812]], "relaxed_in": "r²SCAN+rVV10", "starting_structure": "a measured one from the Crystallography Open Database"}, "values": {"r²SCAN_gap_without_the_coupling_eV": 2.1, "r²SCAN_gap_with_the_coupling_eV": 2.1, "valence_top_at": "zone-boundary point k = (0.5, 0, −0.5)", "conduction_bottom_at": "zone-boundary point k = (0.5, −0.5, 0)", "valence_spin_splitting_meV": 0, "valence_spin_splitting_coefficient_α_eV_Å": 0, "conduction_spin_splitting_meV": 0, "conduction_spin_splitting_coefficient_α_eV_Å": 0}, "ground_state": {"method": "r²SCAN+rVV10", "program": "dft", "energy_above_hull_meV_per_atom": 217, "magnetic_order": "none"}, "notes_on_the_results": {"notes": ["Without the coupling, neither edge is a threefold level that lies clear of the other bands, so no split-off energy is given.", "The remaining notes are on the crystal's structure and ground state.", "Its volume ends 5% smaller than in the measured structure from which it began. The calculation leaves out thermal and zero-point expansion."]}, "run_times": {"this_property": ["r²SCAN single point, 2 runs (38 atoms): 6 s (32 k-points) and 12 s (112 k-points) on 16 vCPUs (AMD EPYC).", "r²SCAN single point with band energies, 3 runs (38 atoms, 32 k-points): from 6 s (bands at 15 k-points) to 12 s (bands at 132 k-points) on 16 vCPUs (AMD EPYC), summing to 28 s.", "r²SCAN+SOC single point with band energies (38 atoms, 32 k-points, with a search for the band edges over many further k-points): 14 s on 16 vCPUs (AMD EPYC).", "Together these used 16 vCPU-minutes."]}}